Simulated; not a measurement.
{"formula": "(NH4)2SrFe(CN)6·2H2O", "space_group": "C2/c", "property": "lattice thermal conductivity", "of": {"temperature_K": 600}, "method": {"name": "the phonons' Boltzmann equation with three-phonon, four-phonon and isotope scattering, and wave-like tunnelling between branches, on forces from r²SCAN+rVV10", "program": "The DFT code, phono3py 4.13 and FourPhonon 1.3, with our own scripts for the force constants", "known_error": "In our tests near 300 K, some in PBEsol, crystals that were too anharmonic for this method or had imaginary modes came out at 0.3 to 4 times the measured value."}, "notes": ["An element's sites are numbered in the order in which the structure lists them.", "Wavevectors q are in the reciprocal axes of the conventional cell.", "The remaining notes are on the crystal's structure and ground state.", "The gap in r²SCAN+rVV10 is typically 20 to 30% too narrow, by our tests."], "caution": "Some of these results are doubtful; see the notes after them.", "values": {"conductivity_W_per_m_K": null}, "structure": {"cell": {"a": 12.103, "b": 7.413, "c": 15.05, "beta": 106.61}, "sites": [["Sr", "4e", 0, 0.2341, 0.25], ["Fe", "4c", 0.25, 0.25, 0], ["C", "8f", 0.138, 0.0868, 0.935], ["C", "8f", 0.1543, 0.3198, 0.0726], ["C", "8f", 0.1876, 0.4335, 0.9145], ["O", "8f", 0.1913, 0.0635, 0.2538], ["N", "8f", 0.0675, 0.0159, 0.3953], ["N", "8f", 0.0984, 0.3685, 0.1201], ["N", "8f", 0.1107, 0.2423, 0.5738], ["N", "8f", 0.1549, 0.449, 0.3614], ["H", "8f", 0.0594, 0.1545, 0.5976], ["H", "8f", 0.0891, 0.2274, 0.5032], ["H", "8f", 0.0969, 0.3739, 0.5907], ["H", "8f", 0.1959, 0.2077, 0.6021], ["H", "8f", 0.2292, 0.0254, 0.7994], ["H", "8f", 0.237, 0.0644, 0.2104]], "relaxed_in": "r²SCAN+rVV10", "starting_structure": "a measured one from the Crystallography Open Database"}, "ground_state": {"method": "r²SCAN+rVV10", "program": "dft", "energy_above_hull_meV_per_atom": 127, "magnetic_order": "none"}, "notes_on_the_results": {"notes": ["The conductivity isn't settled, since at 600 K the calculated widths of its phonons are on average 94.1% of their frequencies, counting none as over 100%, and we trust this perturbation theory only up to 8%. Without four-phonon scattering, whose calculated rates are unsure once they are so high, the mean width would be 15.0%. The fitted force constants give no imaginary phonon.", "The solution itself came to 3.29 W/(m K), as a mean over directions. That and the figures below may be far off, and count as no values. In our tests, crystals that were too anharmonic mostly came out at 0.4 to 0.9 times their measured conductivities, but CuI at 4 times. The force constants were fitted to the forces in 70 randomly displaced supercells, with Born charges found by perturbation theory with r²SCAN.", "By direction, the solution came to 2.98 W/(m K) along a, 2.90 along b and 4.19 along c, and its principal values are 2.76, 2.90 and 4.21. The lowest lies 7° from the normal to b and c.", "The heat capacity is 2.65 MJ/(m³ K). In displacements as large as classical thermal motion's, the cubic forces are 25% of the harmonic ones. The strongest bonds set that figure, which says little of a loosely held atom. Over all the modes, most of which carry little heat, the phonons' widths are on average 94.1% of their frequencies, and would be 15.0% without four-phonon scattering. Four-phonon collisions make 96% of the scattering of those that carry the heat.", "Half of the heat is carried by phonons below 38 cm⁻¹, and nine tenths below 209, in a spectrum that reaches 3743 and whose widest gap runs from 2155 to 3196. Half is carried by free paths of over 0.03 nm, in modes that hold 0.69% of the heat capacity. Half is carried by phonons that are faster than 1.9 km/s, and half by those that live longer than 0.02 ps. These medians follow whichever modes still carry the heat, so more scattering can raise them.", "By frequency, in steps of 200 cm⁻¹ from zero, the shares of the heat are 88, 5, 1, 0, 0, 0, 0 and 2%, with 3% above 1600. By branch, counted from the lowest at each wavevector, the first 6 carry 15, 25, 10, 0, 2 and 4%, and the other 174 together 43%.", "These are the 8 modes with the largest shares of the heat on this mesh of 90 wavevectors, each with its number of equivalent wavevectors, its frequency, speed and lifetime, and their joint share: branch 3 at q = (0, 0, 1/3), ×2, 37 cm⁻¹, 4.5 km/s, 0.05 ps, 9.1%; branch 1 at q = (0, 1/5, 0), ×2, 17 cm⁻¹, 1.9 km/s, 0.17 ps, 6.9%; branch 2 at q = (0, 1/5, 1/3), ×4, 29 cm⁻¹, 2.9 km/s, 0.04 ps, 6.0%; branch 2 at q = (0, 0, 1/3), ×2, 24 cm⁻¹, 3.2 km/s, 0.06 ps, 5.5%; branch 2 at q = (1/3, 0, −1/3), ×2, 21 cm⁻¹, 1.9 km/s, 0.11 ps, 4.6%; branch 2 at q = (1/3, 0, 0), ×2, 28 cm⁻¹, 2.9 km/s, 0.03 ps, 2.8%; branch 1 at q = (1/3, 0, 0), ×2, 26 cm⁻¹, 2.7 km/s, 0.03 ps, 2.0%; branch 1 at q = (0, 0, 1/3), ×2, 22 cm⁻¹, 2.9 km/s, 0.02 ps, 1.8%. The modes nearest Γ also stand for the longer waves that the mesh misses, so their shares, and those of the lowest frequencies, depend on the mesh. The four-phonon rates are sampled at random, so the lifetime and share of a mode that is scattered mostly that way can be far off.", "It would be 5% higher without four-phonon scattering, the same with one isotope of each element, and the same by relaxation times. Tunnelling between modes gives 100% of it, or 3.3 W/(m K), which is left out of the shares of the heat above. In grains of 100 nm, whose walls scatter every phonon, it is 3.29 W/(m K), or 100% as much. That includes 3.3 W/(m K) of tunnelling, which was calculated again with the walls' scattering added to the modes' widths. Of the heat in those grains, tunnelling aside, half is carried below 38 cm⁻¹ and nine tenths below 209, and the lowest three branches carry 51%. With tunnelling, the conductivity within such a grain is 2.98 W/(m K) along a, 2.90 along b and 4.19 along c. Tunnelling isn't calculated again for the mean values without four-phonon scattering and with one isotope of each element, but is held at 3.3 W/(m K).", "By the fitted force constants, the lowest optical mode at Γ is 41 cm⁻¹, with 49% of its kinetic energy on N (22% on N4 and 15% on N1), 33% on O and 11% on C; and the lowest mode of the waves that double the cell, at q = (0, 0, 1/2), is 32 cm⁻¹, moving the atoms mostly along a, with 31% of its kinetic energy on N, 22% on Sr, 19% on C, 14% on Fe and 11% on O. Under 40 cm⁻¹ the fit can be off by tens of cm⁻¹, and can hide a weak instability. A mode can be low because its atoms are heavy, so these shares needn't show which atom is held most loosely.", "At 600 K its phonons are strongly damped. Heat then also shifts their frequencies, which is left out, and can change the value by a third or more. The widths and the four-phonon share may be too high, and the conductivity too low, since the crystal has stiff bonds, with phonons up to 3743 cm⁻¹, and where such bonds swing, as in a molecular ion, this method can overstate four-phonon scattering. Hydrogen's zero-point motion is large, and its effect on the force constants is left out. In our test, r²SCAN gave LiH 1.5 times its measured conductivity, and NaH 3 times a pressed pellet's.", "In its harmonic spectrum, by frozen waves, a mode at Γ or on the zone's boundary is too soft, beside the calculation's noise, to be sure of its frequency or that it's real."]}, "run_times": {"this_property": ["Drawing of randomly displaced supercells: 11 s on 4 vCPUs (AMD EPYC).", "r²SCAN+rVV10 single point, 74 runs: from 13 s (180 atoms, 2 k-points) to 83 s (300 atoms, 4 k-points) on 16 vCPUs (Intel Xeon), summing to 38 min.", "r²SCAN DFPT permittivity and Born charges with their ground state (60 atoms, 18 k-points, further k-points of its own for the field's response): 38 s on 16 vCPUs (Intel Xeon).", "phono3py and FourPhonon, phonon Boltzmann transport with three-phonon scattering and randomly sampled four-phonon processes, after a fit of force constants to given forces (60 atoms, 90 three-phonon q-points): 28 min on 32 vCPUs (AMD EPYC).", "Together these used 25 vCPU-hours."]}}